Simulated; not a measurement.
{"formula": "AgSnVO5", "space_group": "C2/c", "property": "relaxed structure and formation energy", "method": {"name": "r²SCAN", "program": "dft", "known_error": "On oxides and halides in our tests, it missed measured formation enthalpies by 0.07 eV per atom and volumes by 1% on average. Its competing phases and elements may have used any of our builds. Put on one zero, their energies agreed within 0.13 meV per atom in nine of ten, but about one magnetic run in fifty ended in another state."}, "notes": ["A learned potential took the relaxation's first steps, and DFT finished it. No distortion of lower symmetry was looked for, except any that an order of spins or orbitals brings, so the crystal may be unstable against one.", "The values with spin–orbit coupling rest on a further run, with no atom moved. All the others leave it out.", "The hull is built from a list of measured and predicted phases of these elements, in the same method. Most of those were relaxed by a learned potential and then loosely by DFT, which in a few left the potential's cell as it was.", "In our tests the cohesive energies of 22 transition metals missed by 0.4 eV per atom on average, and a compound carries its elements' errors in proportion.", "A label such as O1 counts that element's sites, in the structure's order.", "Our list of phases has no other structure of this formula, so none was compared.", "r²SCAN puts Cu's and Ag's filled d levels too high, so such a compound's gap is typically 0.8 to 1.5 eV too narrow, and can close."], "structure": {"cell": {"a": 7.106, "b": 9.016, "c": 7.356, "beta": 113.69}, "sites": [["Ag", "4e", 0, 0.3307, 0.25], ["Sn", "4a", 0, 0, 0], ["V", "4e", 0, 0.6734, 0.25], ["O", "4e", 0, 0.0801, 0.25], ["O", "8f", 0.0937, 0.2123, 0.6206], ["O", "8f", 0.1925, 0.4366, 0.9112]], "relaxed_in": "r²SCAN", "before_relaxation": {"source": "a calculated one from the Alexandria database", "space_group": "C2/c", "cell": {"a": 7.42, "b": 9.093, "c": 7.513, "beta": 114.48}, "sites": [["Ag", "4e", 0, 0.3269, 0.25], ["Sn", "4a", 0, 0, 0], ["V", "4e", 0, 0.667, 0.25], ["O", "4e", 0, 0.0784, 0.25], ["O", "8f", 0.077, 0.2172, 0.6102], ["O", "8f", 0.1964, 0.4446, 0.9017]]}}, "values": {"formation_energy_eV_per_atom": -1.827, "energy_above_hull_meV_per_atom": 33, "cohesive_energy_eV_per_atom": 4.95, "band_gap_eV": 1.62, "gap_is_direct": false, "least_direct_gap_eV": 1.73, "density_g_per_cm3": 5.5, "volume_Å3_per_atom": 13.49, "magnetic_order": "none", "formation_energy_with_spin_orbit_eV_per_atom": -1.822, "band_gap_with_spin_orbit_eV": 1.58, "least_direct_gap_with_spin_orbit_eV": 1.67, "dimensions_of_bonding": 3, "is_polar": false, "nearest_neighbours_Å": {"V–O": 1.71, "Sn–O": 1.98, "Ag–O": 2.26}, "neighbours": {"Ag": "7 O at 2.26 to 2.75 Å", "Sn": "6 O (2 at 1.98, 2 at 2.09 and 2 at 2.10 Å) [SnO₆ octahedron, angles 87 to 93°]", "V": "4 O (2 at 1.71 and 2 at 1.72 Å) [VO₄ tetrahedron]", "O1": "2 Sn at 1.98 Å (137° apart) and 1 Ag at 2.26 Å", "O2": "1 V at 1.71 Å, 1 Sn at 2.10 Å (V–O–Sn 131°) and 2 Ag at 2.68 and 2.75 Å", "O3": "1 V at 1.72 Å, 1 Sn at 2.09 Å (V–O–Sn 145°) and 1 Ag at 2.53 Å"}, "shortest_distances_of_other_pairs_Å": {"Ag–V": 3.09, "Sn–V": 3.47, "Ag–Sn": 3.5, "Sn–Sn": 3.68}, "lowest_mixture_of_other_formulas": [{"formula": "AgVO3", "space_group": "Cm", "share_of_atoms": 0.625, "formation_energy_eV_per_atom": -1.854, "structure_is_from": "the Materials Project"}, {"formula": "SnO2", "space_group": "P4_2/mnm", "share_of_atoms": 0.375, "formation_energy_eV_per_atom": -1.869, "structure_is_from": "the Materials Project"}], "energy_above_that_mixture_meV_per_atom": 33}, "notes_on_the_results": {"notes": ["Through its 7 O, Ag shares edges with 2 Ag, 4 Sn and 1 V, and corners with 4 V. Through its 6 O, Sn shares edges with 4 Ag, and corners with 2 Sn (Sn–O–Sn 137°) and 4 V. Through its 4 O, V shares an edge with 1 Ag, and corners with 4 Ag and 4 Sn.", "The formation energy is relative to fcc Ag, grey Sn, bcc V and O₂ molecules.", "No moments survive from a start with parallel spins.", "The band gap is indirect, from the zone-boundary point k = (0.5, 0.5, −0.5) to the zone-boundary point k = (0, 1, 0). The least direct gap lies at the zone-boundary point k = (0, 1, 0). Here k is in the reciprocal axes of the conventional cell."]}, "run_times": {"relaxation_and_ground_state": ["The learned potential PET-OMat, first guess at the structure, which DFT may not use (16 atoms): 15 s on 4 vCPUs (AMD EPYC).", "r²SCAN single point, 2 runs (16 atoms): 8 s (30 k-points) and 16 s (45 k-points, spin-polarised) on 4 vCPUs (AMD EPYC).", "r²SCAN single point (16 atoms, 175 k-points): 8 s on 16 vCPUs (AMD EPYC).", "r²SCAN relaxation (16 atoms, 45 k-points, 8 steps): 13 s on 16 vCPUs (AMD EPYC).", "r²SCAN single point with band energies (16 atoms, 45 k-points, bands at 120 k-points): 12 s on 16 vCPUs (AMD EPYC).", "r²SCAN single point with band energies, 2 runs (16 atoms, 45 k-points): 15 s (bands at 41 k-points) and 16 s (bands at 50 k-points) on 4 vCPUs (AMD EPYC).", "r²SCAN+SOC single point with band energies (16 atoms, 30 k-points, bands at 11 k-points): 15 s on 16 vCPUs (AMD EPYC).", "Together these used 17 vCPU-minutes."]}}